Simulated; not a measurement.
{"formula": "Mg4Rh2PdAu", "space_group": "R-3m", "property": "electric field gradients and quadrupole couplings", "method": {"name": "r²SCAN", "program": "our DFT code", "known_error": "These runs use's own PAW data, which differ from the ground state's."}, "notes": ["The gradients are for atoms at rest. Vzz is the tensor's principal value of largest size. A coupling is the size of eQVzz/h, for the isotope's tabulated quadrupole moment Q (Stone, IAEA, INDC(NDS)-0833, 2021). A site's number counts its element's sites in the structure's order.", "Spin–orbit coupling is left out, which can move the gradients at and beside Au. In our tests it moved some heavy elements' by next to nothing, and Bi's in Bi₂Se₃ by over half."], "caution": "Some of these results are doubtful; see the notes after them.", "values": {"sites": {"Mg1": {"Vzz_1e21_V_per_m2": -0.01}, "Mg2": {"Vzz_1e21_V_per_m2": 0.03}, "Rh": {"Vzz_1e21_V_per_m2": -0.06, "asymmetry": 0.0}, "Pd": {"Vzz_1e21_V_per_m2": -0.33, "asymmetry": 0.0, "isotope": "105Pd", "quadrupole_coupling_size_MHz": 5.26, "highest_NQR_line_MHz": 1.58}, "Au": {"Vzz_1e21_V_per_m2": 1.03, "asymmetry": 0.0, "Vzz_axis": "along c (towards a neighbouring Mg)", "isotope": "197Au", "quadrupole_coupling_size_MHz": 13.6, "highest_NQR_line_MHz": 6.81}}}, "structure": {"cell": {"a": 4.431, "c": 21.706}, "sites": [["Mg", "6c", 0, 0, 0.123], ["Mg", "6c", 0, 0, 0.3731], ["Rh", "6c", 0, 0, 0.2489], ["Pd", "3a", 0, 0, 0], ["Au", "3b", 0, 0, 0.5]], "relaxed_in": "r²SCAN", "starting_structure": "a calculated one from the Alexandria database"}, "ground_state": {"method": "r²SCAN", "program": "our DFT code", "energy_above_hull_meV_per_atom": 8, "magnetic_order": "none"}, "notes_on_the_results": {"notes": ["By Löwdin's projections in our DFT code, Au's d orbitals hold 9.78 electrons, and dxy + dx²−y² − (dxz + dyz)/2 − dz² is 0.00, with z along the axis of Vzz. These counts move charge from anions to cations, so they compare only between sites with like neighbours, and to about 0.03 electron. A positive imbalance makes Vzz more positive, but uneven p orbitals, which aren't counted, often outweigh it.", "The gradient at Pd is what is left of large parts that cancel. In our repeats of gradients over 0.3 × 10²¹ V/m² that passed our other checks, our DFT code's and VASP's sizes differed by over a quarter at 3 of 36 sites of Pd.", "The gradient at Au is less sure than the known error says. Those of linear gold(I) were 11 to 38% too small, and those of square-planar gold(III) up to 1.9 mm/s off, most of all where the measured one is near zero.", "At Mg1, Mg2, Rh and Pd, a coarser mesh of k-points may change the gradient by up to a quarter, or by 0.04 × 10²¹ V/m² where it is small.", "At Mg1 the asymmetry comes out as 0.00, and 25Mg's coupling and highest NQR line as 0.061 and 0.018 MHz. Only Vzz is given as a value, and it shows only that the gradient is near zero, since in a metal so small a one may be mostly the k-mesh's noise.", "At Mg2 the asymmetry comes out as 0.00, and 25Mg's coupling and highest NQR line as 0.125 and 0.037 MHz. Only Vzz is given as a value, and it shows only that the gradient is near zero, since in a metal so small a one may be mostly the k-mesh's noise."]}, "run_times": {"this_property": ["Our DFT code, r²SCAN single point with electric field gradients (8 atoms, 4,000 k-points): 82 s on 4 vCPUs (Intel Xeon).", "Our DFT code, r²SCAN single point with electric field gradients on a coarser k-mesh as a check (8 atoms, 1,372 k-points): 26 s on 4 vCPUs (Intel Xeon).", "Our DFT code, r²SCAN single point (8 atoms, 864 k-points): 22 s on 4 vCPUs (AMD EPYC).", "Together these used 8.7 vCPU-minutes."]}}